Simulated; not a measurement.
{"formula": "AcGeSbO6", "space_group": "P-31c", "property": "Bader charges", "method": {"name": "r²SCAN, with Bader's analysis of the density", "program": "our DFT code", "known_error": "In our tests on over 100 crystals, our DFT code's and VASP's mean charges of an element differed by 0.01 e in the median, and by about 0.3 e at most, in perchlorates, where our DFT code's match a calculation with all the electrons."}, "notes": ["A Bader charge is not an oxidation state: in a salt it's usually smaller, and in an alloy it also counts how the atoms share the space.", "Our own script averages the atoms' charges, and gives any maximum of the density on a bond between two like atoms of a non-metal or metalloid to those atoms.", "The values leave out spin–orbit coupling.", "The remaining notes are on the crystal's structure and ground state.", "The gap in r²SCAN is typically 20 to 30% too narrow, by our tests."], "values": {"mean_charges_e": {"Ac": 2.43, "Ge": 2.53, "Sb": 3.05, "O": -1.34}, "mean_basin_volumes_Å3": {"Ac": 22.6, "Ge": 6.2, "Sb": 9.0, "O": 14.5}}, "structure": {"cell": {"a": 5.156, "c": 10.843}, "sites": [["Ac", "2b", 0, 0, 0], ["Ge", "2c", "1/3", "2/3", 0.25], ["Sb", "2d", "2/3", "1/3", 0.25], ["O", "12i", 0.0115, 0.3864, 0.1492]], "relaxed_in": "r²SCAN", "starting_structure": "a calculated one from the Alexandria database"}, "ground_state": {"method": "r²SCAN", "program": "our DFT code", "energy_above_hull_meV_per_atom": 0, "magnetic_order": "none"}, "run_times": {"this_property": ["Our DFT code, r²SCAN single point with Bader charges (18 atoms, 196 k-points): 45 s on 4 vCPUs (Intel Xeon)."]}}